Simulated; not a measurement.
{"formula": "Cs3BaGe2Br9", "space_group": "P-3m1", "property": "relaxed structure and formation energy", "method": {"name": "r²SCAN+rVV10", "program": "dft"}, "notes": ["A learned potential took the relaxation's first steps, and DFT finished it. No distortion of lower symmetry was looked for, except any that an order of spins or orbitals brings, so the crystal may be unstable against one.", "The hull is built from a list of measured and predicted phases of these elements, in the same method. Most of those were relaxed by a learned potential and then loosely by DFT, which in a few left the potential's cell as it was.", "A label such as Cs1 counts that element's sites, in the structure's order.", "The formation energy is relative to bcc Cs, bcc Ba, diamond Ge and solid Br₂.", "Our list of phases has no other structure of this formula, so none was compared.", "The gap of a halide in r²SCAN+rVV10 is typically 25 to 35% too narrow, by our tests."], "values": {"formation_energy_eV_per_atom": -1.55, "energy_above_hull_meV_per_atom": 64, "cohesive_energy_eV_per_atom": 3.28, "band_gap_eV": 2.44, "gap_is_direct": true, "least_direct_gap_eV": 2.44, "density_g_per_cm3": 4.1, "volume_Å3_per_atom": 37.85, "magnetic_order": "none", "dimensions_of_bonding": 3, "is_polar": false, "nearest_neighbours_Å": {"Ge–Br": 2.73, "Ba–Br": 3.1, "Cs–Br": 3.82}, "neighbours": {"Cs1": "12 Br (6 at 3.99 and 6 at 4.01 Å) [CsBr₁₂ cuboctahedron]", "Cs2": "12 Br (3 at 3.82, 6 at 4.01 and 3 at 4.56 Å) [CsBr₁₂ cuboctahedron]", "Ba": "6 Br at 3.10 Å [BaBr₆ octahedron, angles 85 to 95°]", "Ge": "6 Br (3 at 2.73 and 3 at 2.79 Å) [GeBr₆ octahedron]", "Br1": "2 Ge at 2.79 Å (180° apart) and 4 Cs (2 at 3.82 and 2 at 4.01 Å)", "Br2": "1 Ge at 2.73 Å, 1 Ba at 3.10 Å and 4 Cs (1 at 3.99, 2 at 4.01 and 1 at 4.56 Å)"}, "lowest_mixture_of_other_formulas": [{"formula": "CsGeBr3", "space_group": "R3m", "share_of_atoms": 0.667, "formation_energy_eV_per_atom": -1.239, "structure_is_from": "the Materials Project"}, {"formula": "CsBa2Br5", "space_group": "P2_1/c", "share_of_atoms": 0.267, "formation_energy_eV_per_atom": -2.438, "structure_is_from": "the Materials Project"}, {"formula": "CsBr", "space_group": "Pm-3m", "share_of_atoms": 0.067, "formation_energy_eV_per_atom": -2.06, "structure_is_from": "the Materials Project"}], "energy_above_that_mixture_meV_per_atom": 64}, "structure": {"cell": {"a": 8.02, "c": 10.193}, "sites": [["Cs", "1a", 0, 0, 0], ["Cs", "2d", "1/3", "2/3", 0.2978], ["Ba", "1b", 0, 0, 0.5], ["Ge", "2d", "1/3", "2/3", 0.847], ["Br", "3e", 0.5, 0, 0], ["Br", "6i", 0.1748, 0.8252, 0.689]], "relaxed_in": "r²SCAN+rVV10", "before_relaxation": {"source": "a calculated one from the Alexandria database", "space_group": "P-3m1", "cell": {"a": 8.175, "c": 10.466}, "sites": [["Cs", "1a", 0, 0, 0], ["Cs", "2d", "1/3", "2/3", 0.2855], ["Ba", "1b", 0, 0, 0.5], ["Ge", "2d", "1/3", "2/3", 0.8443], ["Br", "3e", 0.5, 0, 0], ["Br", "6i", 0.1744, 0.8256, 0.6901]]}}, "notes_on_the_results": {"notes": ["Through its 6 Br, Ba shares corners with 6 Ge. Through its 6 Br, Ge shares corners with 3 Ba and 3 Ge (Ge–Br–Ge 180°). That count leaves out Cs.", "No moments survive from a start with parallel spins.", "The band gap is direct, at Γ."], "on_the_method": {"known_error": "On compounds with a large volume per atom in our tests, it missed measured formation enthalpies by 0.06 eV per atom and volumes by 1.7% on average. Its competing phases and elements may have used any of our builds. Put on one zero, their energies agreed within 0.13 meV per atom in nine of ten, but about one magnetic run in fifty ended in another state."}}, "run_times": {"relaxation_and_ground_state": ["The learned potential PET-MAD, first guess at the structure, which DFT may not use (15 atoms): 13 s on 4 vCPUs (Intel Xeon).", "r²SCAN+rVV10 single point (15 atoms, 18 k-points, spin-polarised): 18 s on 4 vCPUs (Intel Xeon).", "r²SCAN+rVV10 relaxation, 2 runs (15 atoms): 11 s (18 k-points, 7 steps) and 11 s (100 k-points, 2 steps) on 16 vCPUs (Intel Xeon).", "r²SCAN+rVV10 single point with band energies (15 atoms, 18 k-points, bands at 35 k-points): 10 s on 16 vCPUs (Intel Xeon).", "r²SCAN+rVV10 single point with band energies (15 atoms, 18 k-points, bands at 4 k-points): 10 s on 4 vCPUs (Intel Xeon).", "Together these used 11 vCPU-minutes."]}}